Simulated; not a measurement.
{"formula": "La4RuN", "space_group": "C2/m", "property": "relaxed structure and formation energy", "method": {"name": "r²SCAN+rVV10", "program": "dft", "known_error": "On layered crystals in our tests, it missed measured formation enthalpies by 0.08 eV per atom and volumes by 1.9% on average. Its competing phases and elements may have used any of our builds. Put on one zero, their energies agreed within 0.13 meV per atom in nine of ten, but about one magnetic run in fifty ended in another state."}, "notes": ["A learned potential took the relaxation's first steps, and DFT finished it. No distortion of lower symmetry was looked for, except any that an order of spins or orbitals brings, so the crystal may be unstable against one.", "The hull is built from a list of measured and predicted phases of these elements, in the same method. Most of those were relaxed by a learned potential and then loosely by DFT, which in a few left the potential's cell as it was.", "In our tests the cohesive energies of 22 transition metals missed by 0.4 eV per atom on average, and a compound carries its elements' errors in proportion.", "The states at the Fermi level are averaged over about 0.1 eV.", "A label such as La1 counts that element's sites, in the structure's order.", "The formation energy is relative to double hcp La, hcp Ru and N₂ molecules.", "Our list of phases has no other structure of this formula, so none was compared."], "caution": "Some of these results are doubtful; see the notes after them.", "structure": {"cell": {"a": 13.204, "b": 4.027, "c": 6.757, "beta": 103.55}, "sites": [["La", "4i", 0.1089, 0, 0.3903], ["La", "4i", 0.3851, 0, 0.1544], ["Ru", "2a", 0, 0, 0], ["N", "2d", 0, 0.5, 0.5]], "relaxed_in": "r²SCAN+rVV10", "before_relaxation": {"source": "a calculated one from the Alexandria database", "space_group": "C2/m", "cell": {"a": 13.309, "b": 3.988, "c": 6.889, "beta": 101.74}, "sites": [["La", "4i", 0.1071, 0, 0.3796], ["La", "4i", 0.3862, 0, 0.1677], ["Ru", "2a", 0, 0, 0], ["N", "2d", 0, 0.5, 0.5]]}}, "values": {"formation_energy_eV_per_atom": -0.604, "energy_above_hull_meV_per_atom": 94, "cohesive_energy_eV_per_atom": 5.34, "band_gap_eV": 0.0, "states_at_fermi_level_per_eV_per_atom": 0.67, "unenhanced_sommerfeld_coefficient_mJ_per_K2_per_mol_of_atoms": 1.58, "density_g_per_cm3": 6.38, "volume_Å3_per_atom": 29.11, "magnetic_order": "ferromagnetic", "kind_of_order_is_decided_in_this_method": false, "net_moment_μB_per_formula_unit": 0.86, "dimensions_of_bonding": 2, "is_polar": false, "nearest_neighbours_Å": {"La–N": 2.47, "La–Ru": 2.69}, "neighbours": {"La1": "2 N at 2.68 Å, 1 Ru at 2.69 Å and 7 La at 3.53 to 4.03 Å", "La2": "1 N at 2.47 Å, 2 Ru at 2.86 Å and 7 La at 3.62 to 4.07 Å", "Ru": "6 La (2 at 2.69 and 4 at 2.86 Å) [octahedron, angles 81 to 99°]", "N": "6 La (2 at 2.47 and 4 at 2.68 Å) [NLa₆ octahedron, angles 82 to 98°]"}, "lowest_mixture_of_other_formulas": [{"formula": "La6N5", "space_group": "C2/m", "share_of_atoms": 0.367, "formation_energy_eV_per_atom": -1.466, "structure_is_from": "Alexandria"}, {"formula": "La4Ru", "space_group": "I4_1/amd", "share_of_atoms": 0.333, "formation_energy_eV_per_atom": -0.214, "structure_is_from": "Alexandria"}, {"formula": "La2Ru", "space_group": "Pnma", "share_of_atoms": 0.3, "formation_energy_eV_per_atom": -0.296, "structure_is_from": "OQMD"}], "energy_above_that_mixture_meV_per_atom": 94}, "notes_on_the_results": {"notes": ["The strongest bonds, judged by their lengths, form layers, and the shortest contact between those is La–La at 4.19 Å.", "The magnetic order is undecided, since the lowest states are too close to rank with confidence. DFT often gives a metal weak moments that the real one lacks, so this one's may not be real."]}, "run_times": {"relaxation_and_ground_state": ["The learned potential PET-MAD, first guess at the structure, which DFT may not use (6 atoms): 21 s on 4 vCPUs (AMD EPYC).", "r²SCAN+rVV10 single point, 3 runs (6 atoms): from 12 s (225 k-points, light settings) to 21 s (60 k-points, spin-polarised) on 4 vCPUs (AMD EPYC), summing to 45 s.", "r²SCAN+rVV10 single point, 8 runs: from 8 s (6 atoms, 540 k-points) to 32 s (6 atoms, 540 k-points, spin-polarised) on 16 vCPUs (AMD EPYC), summing to 2.4 min.", "r²SCAN+rVV10 relaxation, 3 runs (6 atoms): from 25 s (540 k-points, 6 steps) to 2.7 min (240 k-points, spin-polarised, 17 steps) on 16 vCPUs (AMD EPYC), summing to 3.8 min.", "r²SCAN+rVV10 single point with band energies (6 atoms, 540 k-points, bands at 366 k-points, spin-polarised): 48 s on 16 vCPUs (AMD EPYC).", "Together these used 1.9 vCPU-hours."]}}